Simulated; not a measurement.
{"formula": "MgV6Ge6", "space_group": "P6/mmm", "property": "electric field gradients and quadrupole couplings", "method": {"name": "r²SCAN", "program": "dft", "known_error": "In our tests on 74 crystals, 83 quadrupole couplings of various elements lay typically 10% from the measured ones, and within 25% four times in five, though small ones can be far off."}, "notes": ["The gradients are for atoms at rest. Vzz is the tensor's principal value of largest size. A coupling is the size of eQVzz/h, for the isotope's tabulated quadrupole moment Q (Stone, IAEA, INDC(NDS)-0833, 2021). A site's number counts its element's sites in the structure's order."], "caution": "Some of these results are doubtful; see the notes after them.", "structure": {"cell": {"a": 5.171, "c": 8.532}, "sites": [["Mg", "1a", 0, 0, 0], ["V", "6i", 0.5, 0, 0.2505], ["Ge", "2c", "1/3", "2/3", 0], ["Ge", "2d", "1/3", "2/3", 0.5], ["Ge", "2e", 0, 0, 0.3019]], "relaxed_in": "r²SCAN", "starting_structure": "a guess, made by putting other elements into another crystal's structure, and relaxing or resizing it with learned potentials"}, "values": {"sites": {"Mg": {"Vzz_1e21_V_per_m2": -1.27, "asymmetry": 0.0, "isotope": "25Mg", "quadrupole_coupling_size_MHz": 6.12, "highest_NQR_line_MHz": 1.84}, "V": {"Vzz_1e21_V_per_m2": -6.49, "asymmetry": 0.95, "Vzz_axis": "at right angles to c", "isotope": "51V", "quadrupole_coupling_size_MHz": 8.16, "highest_NQR_line_MHz": 1.58}, "Ge1": {"Vzz_1e21_V_per_m2": -16.2, "asymmetry": 0.0, "isotope": "73Ge", "quadrupole_coupling_size_MHz": 76.7, "highest_NQR_line_MHz": 12.8}, "Ge2": {"Vzz_1e21_V_per_m2": -18.2, "asymmetry": 0.0, "isotope": "73Ge", "quadrupole_coupling_size_MHz": 86.3, "highest_NQR_line_MHz": 14.4}, "Ge3": {"Vzz_1e21_V_per_m2": 20.3, "asymmetry": 0.0, "isotope": "73Ge", "quadrupole_coupling_size_MHz": 96.2, "highest_NQR_line_MHz": 16.0}}}, "ground_state": {"method": "r²SCAN", "program": "dft", "energy_above_hull_meV_per_atom": 72, "magnetic_order": "none"}, "notes_on_the_results": {"notes": ["By Löwdin's projections, V's d orbitals hold 4.05 electrons, and dxy + dx²−y² − (dxz + dyz)/2 − dz² is −0.21, with z along the axis of Vzz. These counts move charge from anions to cations, so they compare only between sites with like neighbours, and to about 0.03 electron. A positive imbalance makes Vzz more positive, but uneven p orbitals, which aren't counted, often outweigh it.", "At Mg, Ge1, Ge2 and Ge3, a coarser mesh of k-points may change the gradient by up to a quarter, or by 0.04 × 10²¹ V/m² where it is small.", "Where the asymmetry is near 1, Vzz's sign and axis say little."]}, "run_times": {"this_property": ["r²SCAN single point with electric field gradients (13 atoms, 1,152 k-points): 10 s on 16 vCPUs (Intel Xeon).", "r²SCAN single point with electric field gradients (13 atoms, 600 k-points): 13 s on 4 vCPUs (AMD EPYC).", "r²SCAN single point (13 atoms, 600 k-points): 19 s on 4 vCPUs (AMD EPYC).", "Together these used 4.8 vCPU-minutes."]}}